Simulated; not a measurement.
{"formula": "Pt2AlSi", "space_group": "P4mm", "property": "orbital make-up of the electronic states", "method": {"name": "r²SCAN, with Löwdin's projections of the states", "program": "our DFT code", "known_error": "In our tests on 61 crystals, our DFT code and VASP agreed within 0.05 eV on a centre and 1 point on a share nine times in ten, but another choice of orbitals often changes a share by 10 to 60% of itself, and typically moves a centre by 0.1 eV, or by 0.3 for an early metal's d and 0.7 for a metal's p."}, "notes": ["Our DFT code projects the states on free atoms' orbitals, made orthogonal by Löwdin's method, and our own script averages over energy, so counts and shares are approximate.", "A shell's centre is the mean energy of the middle 80% of its filled states, over all its element's atoms, and its marks are the means around their 10% and 90% points. Its count includes its share of the bonds, so a formally empty shell has one too.", "Energies are from the Fermi level, and states are counted down to −12 eV, or −17 for Al 3p and Si 3p. A shell may have gaps between its marks, so its centre is a mean and needn't be a level. Weight in a distant band can pull a mark far out, and the centre too.", "Densities of states are of both spins, and are converged to about 5%, except beside narrow peaks and in dips. Those at the Fermi level are averaged over about 0.1 eV, so beside a steep edge they take in its tail.", "The rest of the states lies in shells that aren't named, such as most elements' outer s, or in no orbital, as between the atoms. Most metals' empty p shells aren't projected on, so their neighbours' counts and shares take in part of that weight.", "These states are calculated without spin–orbit coupling, which would split Pt 5d."], "values": {"filled_shells": {"Pt 5d": {"electrons_per_atom": 9.0, "centre_eV": -3.95, "lower_mark_eV": -6.3, "upper_mark_eV": -1.8}, "Al 3p": {"electrons_per_atom": 2.1, "centre_eV": -4.62, "lower_mark_eV": -9.7, "upper_mark_eV": -0.6}, "Si 3p": {"electrons_per_atom": 2.7, "centre_eV": -4.75, "lower_mark_eV": -8.2, "upper_mark_eV": -1.1}}, "states_at_the_fermi_level_per_eV_per_atom": 0.31, "mean_states_per_eV_per_atom_in_ranges_from_the_fermi_level": {"−1.5 to 0 eV": 0.4, "−0.3 to 0 eV": 0.35, "0 to 0.3 eV": 0.22, "0 to 1.5 eV": 0.15}, "shares_at_the_fermi_level_percent": {"Pt 5d": 29, "Al 3p": 28, "Si 3p": 22, "the rest": 22}, "states_at_the_fermi_level_per_eV_per_atom_of_its_element": {"Pt 5d": 0.18, "Al 3p": 0.35, "Si 3p": 0.27}}, "structure": {"cell": {"a": 3.392, "c": 5.124}, "sites": [["Pt", "1a", 0, 0, 0], ["Pt", "1b", 0.5, 0.5, 0.3535], ["Al", "1a", 0, 0, 0.5211], ["Si", "1b", 0.5, 0.5, 0.8428]], "relaxed_in": "r²SCAN", "starting_structure": "a calculated one from the Alexandria database"}, "ground_state": {"method": "r²SCAN", "program": "our DFT code", "energy_above_hull_meV_per_atom": 102, "magnetic_order": "none"}, "notes_on_the_results": {"notes": ["Within 1.5 eV of the Fermi level the density of states, per eV and atom and averaged over about 0.1 eV, is highest (0.56) at the lower end of that range. Within 1.5 eV of the Fermi level it is lowest (0.12) at +0.95 eV."]}, "run_times": {"this_property": ["Our DFT code, r²SCAN single point with density of states (4 atoms, 847 k-points, 4,693-point k-mesh for the density of states): 20 s on 4 vCPUs (AMD EPYC)."]}}